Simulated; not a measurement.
{"formula": "LiSbO3", "space_group": "Pnna", "property": "Bader charges", "method": {"name": "r²SCAN, with Bader's analysis of the density", "program": "our DFT code", "known_error": "In our tests on over 100 crystals, our DFT code's and VASP's mean charges of an element differed by 0.01 e in the median, and by about 0.3 e at most, in perchlorates, where our DFT code's match a calculation with all the electrons."}, "notes": ["A Bader charge is not an oxidation state: in a salt it's usually smaller, and in an alloy it also counts how the atoms share the space.", "Our own script averages the atoms' charges, and gives any maximum of the density on a bond between two like atoms of a non-metal or metalloid to those atoms.", "The values leave out spin–orbit coupling.", "The remaining notes are on the crystal's structure and ground state.", "The gap in r²SCAN is typically 20 to 30% too narrow, by our tests."], "structure": {"cell": {"a": 5.197, "b": 4.892, "c": 8.522}, "sites": [["Li", "4c", 0.25, 0, 0.1919], ["Sb", "4c", 0.25, 0, 0.5948], ["O", "4d", 0.5915, 0.25, 0.25], ["O", "8e", 0.0752, 0.2071, 0.4192]], "relaxed_in": "r²SCAN", "starting_structure": "a measured one from the Crystallography Open Database"}, "values": {"mean_charges_e": {"Li": 0.91, "Sb": 3.07, "O": -1.33}, "mean_basin_volumes_Å3": {"Li": 3.1, "Sb": 9.0, "O": 14.0}}, "ground_state": {"method": "r²SCAN", "program": "our DFT code", "energy_above_hull_meV_per_atom": 0, "magnetic_order": "none"}, "run_times": {"this_property": ["Our DFT code, r²SCAN single point with Bader charges (20 atoms, 180 k-points): 27 s on 4 vCPUs (AMD EPYC)."]}}